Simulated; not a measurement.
{"formula": "Mg2B2O5", "space_group": "P-1", "property": "point defect", "of": {"defect": "N on O's site", "site": ["O", "2i", 0.0632, 0.8618, 0.3001]}, "method": {"name": "HSE06 supercell at one k-point, with the atoms held where r²SCAN left them after a search in PBEsol, and corrected for its size", "program": "VASP 6.6.1, with our DFT code for the band gap and the permittivities, and pydefect 0.10.1 for the correction", "known_error": "Only two deep acceptors' levels were checked, which were 0.06 and 0.13 eV deeper than measured."}, "notes": ["Only the nearest neighbours are listed, so longer bonds may be left out.", "The remaining notes are on the crystal's structure and ground state.", "The gap in r²SCAN is typically 20 to 30% too narrow, by our tests."], "caution": "Some of these results are doubtful; see the notes after them.", "values": {"host_band_gap_eV": 7.17, "stable_charges": [1, 0, -1], "transition_levels": [{"charges": "+1/0", "above_valence_band_eV": 0.08, "below_conduction_band_eV": 7.09}, {"charges": "0/-1", "above_valence_band_eV": 2.59, "below_conduction_band_eV": 4.59}]}, "structure": {"cell": {"a": 3.111, "b": 6.162, "c": 9.202, "alpha": 104.43, "beta": 90.26, "gamma": 92.08}, "sites": [["Mg", "2i", 0.2313, 0.2098, 0.3543], ["Mg", "2i", 0.2657, 0.6271, 0.8973], ["B", "2i", 0.1644, 0.1205, 0.8308], ["B", "2i", 0.1995, 0.6817, 0.3569], ["O", "2i", 0.0632, 0.8618, 0.3001], ["O", "2i", 0.2357, 0.3042, 0.9466], ["O", "2i", 0.2416, 0.4775, 0.2583], ["O", "2i", 0.2708, 0.7249, 0.5053], ["O", "2i", 0.2771, 0.9069, 0.8197]], "relaxed_in": "r²SCAN", "starting_structure": "a measured one from the Crystallography Open Database"}, "ground_state": {"method": "r²SCAN", "program": "our DFT code", "energy_above_hull_meV_per_atom": 0, "magnetic_order": "none"}, "notes_on_the_results": {"notes": ["Charges from +1 to −1 were calculated, in a supercell of 108 atoms whose images lie 10.3 Å apart. There, at one mean-value k-point, away from Γ, VASP relaxed twelve defect structures with PBEsol, and then, with r²SCAN, the best at each charge that the defect held. A relaxation stops, often at its first step in the second functional, once it is predicted to gain under 4 meV more in the first or 8 meV in the second, and that gain is counted. One that runs out of steps may have up to 50 meV left. The size correction (after Kumagai and Oba) uses a static permittivity of 6.2 to 7.3 by axis. Of three sites it is on the one that is lowest at a charge of −1, by 0.73 and 1.26 eV in PBEsol. Its other charges were started only there, and on another site its levels may differ. Of the five sites that O has, only three were calculated.", "VASP then ran HSE06 on three of the defect's structures and on the perfect cell, with the atoms held. Those are the states that were stable in r²SCAN or might become so, and the hybrid hasn't tested any other charge. The valence-band top is the perfect cell's highest level, moved by r²SCAN's step from its k-point to the true top, and the gap of 7.2 eV is HSE06's by our DFT code.", "As the Fermi level rises through the gap, the defect's charge goes from +1 to 0, then −1. (+1/0) lies 0.08 eV above the valence-band top and 7.09 eV below the conduction-band bottom. (0/−1) lies 2.59 eV above the valence-band top and 4.59 eV below the conduction-band bottom.", "Counting from the valence-band top, the study from r²SCAN's energies, in the same gap, has (+1/0) at 0.46 eV; (0/−1) at 2.79 eV.", "At a charge of −1, it has 3 B at 1.46 to 1.65 Å and 1 Mg at 2.09 Å, where O had 2 B at 1.42 Å and 1 Mg at 2.12 Å, and lies 0.6 Å off the site. At a charge of 0, with one unpaired electron and 73% of the atoms' spin on one N, it has 2 B at 1.45 Å and 1 Mg at 2.25 Å, where O had 2 B at 1.42 Å and 1 Mg at 2.12 Å. At a charge of +1, it has 2 B at 1.43 Å, where O had 2 B at 1.42 Å and 1 Mg at 2.12 Å (of which 1 Mg is now 2.52 Å away), and lies 0.3 Å off the site.", "At a charge of +1, HSE06 leaves a force of 1.0 eV/Å, net of any in the perfect cell, on an atom, so that state might gain up to some tenths of an eV by relaxing.", "The level (+1/0) lies so near the valence-band top that the charge +1 may not be stable. In the study in r²SCAN, the last hole at a charge of +1 is bound hardly more deeply, if at all, than one that traps itself in the perfect crystal, which gains 1.12 eV with its self-interaction avoided. So it may belong or pass to the host, and that charge may not be stable. HSE06 often makes so wide a gap too narrow, by a few tenths of an eV or, in the widest, by over 2 eV, so levels may lie further from one edge or both than is given, and one just inside the true gap may be missed."]}, "run_times": {"this_property": ["Our DFT code, r²SCAN single point (18 atoms, 60 k-points): 12 s on 4 vCPUs (AMD EPYC).", "Our DFT code, HSE06 single point with band energies (18 atoms, 30 k-points, bands at 1 k-point): 47 s on 16 vCPUs (AMD EPYC).", "Our DFT code, r²SCAN single point with band energies (18 atoms, 120 k-points, bands at 4 k-points): 9 s on 16 vCPUs (AMD EPYC).", "Our DFT code, r²SCAN DFPT Γ-point phonons, permittivity and Born charges with their ground state (18 atoms, 60 k-points, further k-points of its own for the field's response): 32 s on 16 vCPUs (AMD EPYC).", "pydefect, finite-size charge corrections, 12 runs: 2 to 3 s each on 4 vCPUs (AMD EPYC), summing to 32 s.", "Its runs, timed or not, include those on the perfect crystal, and the semilocal search for the defect's structures."]}}